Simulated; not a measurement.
{"formula": "NiF2", "space_group": "P4_2/mnm", "property": "a calculation that gave no result", "of": {"calculation": "a search for hops corrected by DFT", "settings": {"ion": "F", "by": "interstitial", "charge": 0, "directions": 3}}, "method": {"name": "a search for hops corrected by DFT, for the crystal as relaxed in r²SCAN+U (U = 2.4 eV on Ni)", "program": "UPET 0.3.1, and the DFT code"}, "notes": ["The remaining notes are on the crystal's structure and ground state.", "In our tests on five chlorides and bromides, the gap in r²SCAN with a U was up to 1.5 eV too narrow. We have tested no fluoride, whose gap may be several eV too narrow.", "r²SCAN+U can choose the wrong magnetic order, or give one to a crystal that really has none."], "structure": {"cell": {"a": 4.663, "c": 3.073}, "sites": [["Ni", "2a", 0, 0, 0], ["F", "4f", 0.303, 0.303, 0]], "relaxed_in": "r²SCAN+U (U = 2.4 eV on Ni)", "starting_structure": "a measured one from the Crystallography Open Database"}, "ground_state": {"method": "r²SCAN+U", "program": "dft", "energy_above_hull_meV_per_atom": 0, "magnetic_order": "antiferromagnetic"}, "notes_on_the_results": {"notes": ["No barrier is given for interstitial F in a neutral cell in all three directions, since DFT didn't settle the saddle in 10 steps from the learned potential's structure. The search ran in the learned potential PET-OMat, in a supercell of 48 atoms that repeats every 9.0 Å, with the crystal's lattice held. The supercell is neutral, but its interstitial may pass charge to the crystal's bands, and a real one may be charged. As the potential relaxes it in this supercell, without DFT, the interstitial can rest in several forms. Form A is a pair of F atoms 2.03 Å apart that share one F site. Form B, which is 0.01 eV higher, is at (0.05, 0.43, 0.00), with 1 Ni at 2.02 Å and 2 F at 1.99 to 2.23 Å. In r²SCAN+U, form A is the lowest, and form B is 0.04 eV higher. Energies are counted from the interstitial's lowest form, and the potential's values, in the same supercell, are in brackets. Those values, all of the potential's other figures below and the lengths of the hops come from structures that the potential relaxed and DFT didn't. The interstitial's hops calculated in r²SCAN+U are one from form A to form B, of 1.02 Å, with its saddle at 0.05 eV (0.05); one from form B to form B, of 1.57 Å, at 0.05 eV (0.12). DFT's steps broke off before they had settled the saddle at 0.05 eV, so that energy is only the last step's, and is no result. The potential's own energies, on structures that it relaxed and DFT didn't, give 0.12 eV in this supercell. Taken as they stand, DFT's give a path in all three directions at 0.05 eV. That figure comes from a run that broke down, so it is no result. For such a defect a potential can be much farther from DFT than for a simple ion in a salt. In the supercell the potential has 0.05 eV for the saddle that limits its own easiest path, and on the same structures, with no atom moved, a second potential, MACE-MPA-0, has 0.07 eV."]}, "run_times": {"this_calculation": ["The learned potential PET-OMat, relaxations and nudged elastic bands for an interstitial's hops, then single points of the smaller cell in MACE-MPA-0 (49 atoms, at least 6 paths, minima and saddles relaxed again with 289 atoms): 4.5 min on 16 vCPUs (AMD EPYC).", "The learned potential PET-OMat, finite-difference Hessian to precondition DFT's steps, 4 runs (49 atoms): 24 to 28 s each on 4 vCPUs (Intel Xeon), summing to 1.8 min.", "r²SCAN+U single point, 29 runs (49 atoms, 1 k-point, spin-polarised): 17 to 51 s each on 4 vCPUs, summing to 17 min.", "Together these used 2.4 vCPU-hours."]}}